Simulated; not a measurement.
{"formula": "AgZn2InS4", "space_group": "I-42m", "property": "self-trapping of a carrier as a small polaron", "of": {"carrier": "electron"}, "method": {"name": "r²SCAN supercell at one k-point, searched from several distortions in PBEsol, with the carrier's self-interaction avoided by taking its energy from an orbital of the distorted, neutral cell and its forces from a run with a twentieth of it, and corrected for the cell's size", "program": "VASP 6.6.1, with our DFT code for the permittivities, and pydefect 0.10.1 for the correction", "known_error": "In 34 cases in oxides and halides, of which only three were free holes, it agreed with measurement on whether a carrier traps itself."}, "notes": ["A starting distortion around a single atom was calculated for In and Zn, and for no other element.", "The remaining notes are on the crystal's structure and ground state.", "r²SCAN puts Cu's and Ag's filled d levels too high, so such a compound's gap is typically 0.6 to 1.1 eV too narrow, and can close."], "values": {"trapping_energy_eV": 0.0}, "structure": {"cell": {"a": 5.588, "c": 11.236}, "sites": [["Ag", "2a", 0, 0, 0], ["Zn", "4d", 0, 0.5, 0.25], ["In", "2b", 0, 0, 0.5], ["S", "8i", 0.2455, 0.2455, 0.3637]], "relaxed_in": "r²SCAN", "starting_structure": "a calculated one, made by putting other elements into a structure from the Materials Project or the Crystallography Open Database and relaxing it with the learned potential PET-OMat"}, "ground_state": {"method": "r²SCAN", "program": "our DFT code", "energy_above_hull_meV_per_atom": 18, "magnetic_order": "none"}, "notes_on_the_results": {"notes": ["The supercell has 48 atoms, and its images lie 10.5 Å apart. In that cell, at one mean-value k-point, away from Γ, VASP relaxed two starting distortions with PBEsol, in which none bound the electron, and then the likeliest that hadn't stayed localised with r²SCAN. In r²SCAN, at that k-point, the undistorted cell's lowest empty orbital is 57% on S, 20% on In and 18% on Zn, counting only what lies within spheres about the atoms, which would miss much of it if it is s-like.", "No self-trapped electron was found. Held on a single In (one with 4 S neighbours), it costs 0.9 eV more than a free one in PBEsol. From the likeliest other starting structure it spread too far to count as localised in both functionals, even when the forces that it exerts on the atoms were artificially increased. So the trapping energy is given as 0. A large polaron, wider than the cell, isn't ruled out."]}, "run_times": {"this_property": ["Our DFT code, r²SCAN single point (8 atoms, 75 k-points): 9 s on 4 vCPUs (AMD EPYC).", "Our DFT code, r²SCAN DFPT Γ-point phonons, permittivity and Born charges with their ground state (8 atoms, 5×5×5 k-mesh, 7×7×7 k-mesh for the density and further k-points of its own for the field's response): 28 s on 16 vCPUs (AMD EPYC).", "pydefect, finite-size charge corrections: 3 s on 4 vCPUs (AMD EPYC)."]}}